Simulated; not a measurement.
{"series": "Wet etching of SiHF₂–H, with 3 further water molecules", "what_changes": "the etchant", "about": "These values are gathered from the members' own records, and the series may have further members that aren't given here. A pair of members is compared in the methods that have both. The methods disagree on it if two put it in opposite orders, each by more than any stated margin, and it's otherwise too close to tell if one is within that margin. Signs are counted likewise. A percentage is null where the mean size is within the margin. Agreement between methods doesn't show that they're right.", "quantities": [{"quantity": "the free-energy barrier at 25 °C, in kJ/mol, as the largest rise from the separate reactants, their complex or an intermediate", "methods_and_checks": ["Each cluster is a free molecule, whose name gives the bond that breaks after a dash, or as atoms 1 and 2 of its SMILES, and one step's rate isn't a film's etch rate. The functionals' values are def2-TZVPD single points by PySCF 2.15.1, in SMD water unless another continuum is named, on B3LYP-D4's structures, which a learned potential proposed, and with B3LYP-D4's vibrations. Any CCSD(T) is Psi4 1.11's DLPNO, with MP2's correction to the basis limit and ωB97M-V's solvation. The separate reactants are the cluster alone, and the etchant with its waters, each at 1 mol/L but for water, which is pure. Every method's barrier is along the path whose top is the lowest found by ωB97M-V, though it may start from a minimum beside that path, and every method's highest free energy is on that same path, which needn't be the lowest by the other methods. These calculations missed their check against measurements. ωB97M-V's barriers are 13 kJ/mol (17%) off on average for molecules in water, and order 49 of 53 clearly different pairs rightly, but its differences are about as far off as the measured ones are large. Against films' etch rates it's 27 kJ/mol (30%) off for Si, Ge and their compounds, and 44 (54%) too low for metals' oxides. It orders only 24 of 35 clear pairs of films rightly, and wrongly makes nitride faster than silica in dilute HF, and Ge slower than Si in H₂O₂.", {"for": ["OH⁻"], "about": "Water's own path also runs in such a bath, so a barrier above water's doesn't mean that this etchant slows the step."}, {"for": ["H₂O₂, as an oxidant", "HO₂⁻, as an oxidant", "peracetic acid, as an oxidant"], "about": "In our oxidations by peroxides, ωB97M-V is on average 14 kJ/mol (about 12% of the barrier) above CCSD(T) at 100 highest saddles whose O–O is over 1.7 Å, by up to 49, but on average level with it at 292 shorter ones. So a barrier with a long O–O is probably too high, and its choice between two mechanisms with unlike O–O lengths is unreliable."}, {"for": ["H₂O₂, as an oxidant", "HO₂⁻, as an oxidant", "peracetic acid, as an oxidant"], "about": "The products' complex is the lowest oxidised form that was found, which may lie further steps beyond the last saddle."}], "members": [{"member": "water", "note": "Associative. Its record lists a doubt.", "ωB97M-V": 66.2, "PBE0-D3(BJ)": 56.3, "r²SCAN-D4": 45.4, "LC-ωPBE-D3(BJ)": 65.7, "CCSD(T)": 76.0, "ωB97M-V in C-PCM": 75.6}, {"member": "OH⁻", "note": "Associative. Its record lists a doubt.", "ωB97M-V": 78.8, "PBE0-D3(BJ)": 71.4, "r²SCAN-D4": 63.2, "LC-ωPBE-D3(BJ)": 84.5, "CCSD(T)": 84.6, "ωB97M-V in C-PCM": 76.3}, {"member": "HF", "note": "Associative.", "ωB97M-V": 55.8, "PBE0-D3(BJ)": 50.5, "r²SCAN-D4": 35.5, "LC-ωPBE-D3(BJ)": 59.4, "CCSD(T)": 60.9, "ωB97M-V in C-PCM": 61.2}, {"member": "F⁻", "note": "Associative.", "ωB97M-V": 94.6, "PBE0-D3(BJ)": 84.4, "r²SCAN-D4": 70.9, "LC-ωPBE-D3(BJ)": 90.5, "CCSD(T)": 106.8, "ωB97M-V in C-PCM": 96.5}, {"member": "HF₂⁻", "note": "Associative.", "ωB97M-V": 41.0, "PBE0-D3(BJ)": 39.2, "r²SCAN-D4": 34.6, "LC-ωPBE-D3(BJ)": 48.3, "CCSD(T)": 54.6, "ωB97M-V in C-PCM": 41.6}, {"member": "H₂O₂, as an oxidant", "note": "Oxidation in several steps.", "ωB97M-V": 84.7, "PBE0-D3(BJ)": 68.7, "r²SCAN-D4": 35.6, "LC-ωPBE-D3(BJ)": 99.2, "CCSD(T)": 88.2, "ωB97M-V in C-PCM": 88.1}, {"member": "HO₂⁻, as an oxidant", "note": "Oxidation in several steps.", "ωB97M-V": 82.2, "PBE0-D3(BJ)": 80.2, "r²SCAN-D4": 78.0, "LC-ωPBE-D3(BJ)": 104.7, "CCSD(T)": 82.3, "ωB97M-V in C-PCM": 87.8}, {"member": "peracetic acid, as an oxidant", "note": "Oxidation in several steps.", "ωB97M-V": 79.0, "PBE0-D3(BJ)": 58.8, "r²SCAN-D4": 25.1, "LC-ωPBE-D3(BJ)": 95.7, "CCSD(T)": 75.3, "ωB97M-V in C-PCM": 88.8}], "agreement": {"margin": 4.0, "all methods": {"on_each_member's_sign": {"agree": 8, "disagree": 0}, "on_each_pair's_order": {"agree": 11, "disagree": 10, "too_close_to_tell": 7}}, "PBE0-D3(BJ) against ωB97M-V": {"on_each_member's_sign": {"agree": 8, "disagree": 0}, "on_each_pair's_order": {"agree": 22, "disagree": 0, "too_close_to_tell": 6}, "mean_difference": -9.1, "mean_absolute_difference_as_percent_of_the_mean_size": 12.5, "mean_absolute_difference_in_changes_between_members_as_percent_of_their_mean_size": 38.0}, "r²SCAN-D4 against ωB97M-V": {"on_each_member's_sign": {"agree": 8, "disagree": 0}, "on_each_pair's_order": {"agree": 15, "disagree": 6, "too_close_to_tell": 7}, "mean_difference": -24.2, "mean_absolute_difference_as_percent_of_the_mean_size": 33.3, "mean_absolute_difference_in_changes_between_members_as_percent_of_their_mean_size": 103.2}, "LC-ωPBE-D3(BJ) against ωB97M-V": {"on_each_member's_sign": {"agree": 8, "disagree": 0}, "on_each_pair's_order": {"agree": 20, "disagree": 3, "too_close_to_tell": 5}, "mean_difference": 8.21, "mean_absolute_difference_as_percent_of_the_mean_size": 12.9, "mean_absolute_difference_in_changes_between_members_as_percent_of_their_mean_size": 54.0}, "CCSD(T) against ωB97M-V": {"on_each_member's_sign": {"agree": 8, "disagree": 0}, "on_each_pair's_order": {"agree": 22, "disagree": 0, "too_close_to_tell": 6}, "mean_difference": 5.8, "mean_absolute_difference_as_percent_of_the_mean_size": 9.2, "mean_absolute_difference_in_changes_between_members_as_percent_of_their_mean_size": 35.4}, "ωB97M-V in C-PCM against ωB97M-V": {"on_each_member's_sign": {"agree": 8, "disagree": 0}, "on_each_pair's_order": {"agree": 22, "disagree": 0, "too_close_to_tell": 6}, "mean_difference": 4.2, "mean_absolute_difference_as_percent_of_the_mean_size": 6.6, "mean_absolute_difference_in_changes_between_members_as_percent_of_their_mean_size": 25.2}}}, {"quantity": "the path's highest free energy above the separate reactants at 25 °C, in kJ/mol", "methods_and_checks": ["Each cluster is a free molecule, whose name gives the bond that breaks after a dash, or as atoms 1 and 2 of its SMILES, and one step's rate isn't a film's etch rate. The functionals' values are def2-TZVPD single points by PySCF 2.15.1, in SMD water unless another continuum is named, on B3LYP-D4's structures, which a learned potential proposed, and with B3LYP-D4's vibrations. Any CCSD(T) is Psi4 1.11's DLPNO, with MP2's correction to the basis limit and ωB97M-V's solvation. The separate reactants are the cluster alone, and the etchant with its waters, each at 1 mol/L but for water, which is pure. Every method's barrier is along the path whose top is the lowest found by ωB97M-V, though it may start from a minimum beside that path, and every method's highest free energy is on that same path, which needn't be the lowest by the other methods. These calculations missed their check against measurements. ωB97M-V's barriers are 13 kJ/mol (17%) off on average for molecules in water, and order 49 of 53 clearly different pairs rightly, but its differences are about as far off as the measured ones are large. Against films' etch rates it's 27 kJ/mol (30%) off for Si, Ge and their compounds, and 44 (54%) too low for metals' oxides. It orders only 24 of 35 clear pairs of films rightly, and wrongly makes nitride faster than silica in dilute HF, and Ge slower than Si in H₂O₂.", {"for": ["OH⁻"], "about": "Water's own path also runs in such a bath, so a barrier above water's doesn't mean that this etchant slows the step."}, {"for": ["H₂O₂, as an oxidant", "HO₂⁻, as an oxidant", "peracetic acid, as an oxidant"], "about": "In our oxidations by peroxides, ωB97M-V is on average 14 kJ/mol (about 12% of the barrier) above CCSD(T) at 100 highest saddles whose O–O is over 1.7 Å, by up to 49, but on average level with it at 292 shorter ones. So a barrier with a long O–O is probably too high, and its choice between two mechanisms with unlike O–O lengths is unreliable."}, {"for": ["H₂O₂, as an oxidant", "HO₂⁻, as an oxidant", "peracetic acid, as an oxidant"], "about": "The products' complex is the lowest oxidised form that was found, which may lie further steps beyond the last saddle."}], "members": [{"member": "water", "ωB97M-V": 66.2, "PBE0-D3(BJ)": 56.3, "r²SCAN-D4": 45.4, "LC-ωPBE-D3(BJ)": 65.7, "CCSD(T)": 76.0, "ωB97M-V in C-PCM": 75.6}, {"member": "OH⁻", "ωB97M-V": 32.0, "PBE0-D3(BJ)": 32.9, "r²SCAN-D4": 30.3, "LC-ωPBE-D3(BJ)": 34.0, "CCSD(T)": 33.6, "ωB97M-V in C-PCM": 34.7}, {"member": "HF", "ωB97M-V": 55.8, "PBE0-D3(BJ)": 50.5, "r²SCAN-D4": 35.5, "LC-ωPBE-D3(BJ)": 59.4, "CCSD(T)": 60.9, "ωB97M-V in C-PCM": 61.2}, {"member": "F⁻", "ωB97M-V": 75.1, "PBE0-D3(BJ)": 70.5, "r²SCAN-D4": 51.5, "LC-ωPBE-D3(BJ)": 77.2, "CCSD(T)": 92.0, "ωB97M-V in C-PCM": 72.5}, {"member": "HF₂⁻", "ωB97M-V": 41.0, "PBE0-D3(BJ)": 39.2, "r²SCAN-D4": 34.6, "LC-ωPBE-D3(BJ)": 48.3, "CCSD(T)": 54.6, "ωB97M-V in C-PCM": 41.5}, {"member": "H₂O₂, as an oxidant", "ωB97M-V": 84.7, "PBE0-D3(BJ)": 68.7, "r²SCAN-D4": 35.6, "LC-ωPBE-D3(BJ)": 99.2, "CCSD(T)": 88.2, "ωB97M-V in C-PCM": 88.1}, {"member": "HO₂⁻, as an oxidant", "ωB97M-V": 40.3, "PBE0-D3(BJ)": 40.6, "r²SCAN-D4": 36.9, "LC-ωPBE-D3(BJ)": 65.5, "CCSD(T)": 48.0, "ωB97M-V in C-PCM": 37.3}, {"member": "peracetic acid, as an oxidant", "ωB97M-V": 79.0, "PBE0-D3(BJ)": 58.8, "r²SCAN-D4": 25.1, "LC-ωPBE-D3(BJ)": 95.7, "CCSD(T)": 75.3, "ωB97M-V in C-PCM": 88.8}], "agreement": {"margin": 4.0, "all methods": {"on_each_member's_sign": {"agree": 8, "disagree": 0}, "on_each_pair's_order": {"agree": 10, "disagree": 10, "too_close_to_tell": 8}}, "PBE0-D3(BJ) against ωB97M-V": {"on_each_member's_sign": {"agree": 8, "disagree": 0}, "on_each_pair's_order": {"agree": 24, "disagree": 0, "too_close_to_tell": 4}, "mean_difference": -7.07, "mean_absolute_difference_as_percent_of_the_mean_size": 12.4, "mean_absolute_difference_in_changes_between_members_as_percent_of_their_mean_size": 37.7}, "r²SCAN-D4 against ωB97M-V": {"on_each_member's_sign": {"agree": 8, "disagree": 0}, "on_each_pair's_order": {"agree": 14, "disagree": 7, "too_close_to_tell": 7}, "mean_difference": -22.4, "mean_absolute_difference_as_percent_of_the_mean_size": 37.8, "mean_absolute_difference_in_changes_between_members_as_percent_of_their_mean_size": 95.7}, "LC-ωPBE-D3(BJ) against ωB97M-V": {"on_each_member's_sign": {"agree": 8, "disagree": 0}, "on_each_pair's_order": {"agree": 23, "disagree": 1, "too_close_to_tell": 4}, "mean_difference": 8.86, "mean_absolute_difference_as_percent_of_the_mean_size": 15.2, "mean_absolute_difference_in_changes_between_members_as_percent_of_their_mean_size": 43.6}, "CCSD(T) against ωB97M-V": {"on_each_member's_sign": {"agree": 8, "disagree": 0}, "on_each_pair's_order": {"agree": 24, "disagree": 0, "too_close_to_tell": 4}, "mean_difference": 6.81, "mean_absolute_difference_as_percent_of_the_mean_size": 13.1, "mean_absolute_difference_in_changes_between_members_as_percent_of_their_mean_size": 33.4}, "ωB97M-V in C-PCM against ωB97M-V": {"on_each_member's_sign": {"agree": 8, "disagree": 0}, "on_each_pair's_order": {"agree": 23, "disagree": 0, "too_close_to_tell": 5}, "mean_difference": 3.2, "mean_absolute_difference_as_percent_of_the_mean_size": 7.8, "mean_absolute_difference_in_changes_between_members_as_percent_of_their_mean_size": 24.4}}}, {"quantity": "the free energy of the whole reaction with the neutral reagent, between separate molecules with no explicit water at 25 °C, in kJ/mol", "methods_and_checks": ["Each cluster is a free molecule, whose name gives the bond that breaks after a dash, or as atoms 1 and 2 of its SMILES, and one step's rate isn't a film's etch rate. The functionals' values are def2-TZVPD single points by PySCF 2.15.1, in SMD water unless another continuum is named, on B3LYP-D4's structures, which a learned potential proposed, and with B3LYP-D4's vibrations. Any CCSD(T) is Psi4 1.11's DLPNO, with MP2's correction to the basis limit and ωB97M-V's solvation. The separate reactants are the cluster alone, and the etchant with its waters, each at 1 mol/L but for water, which is pure.", "Against eight measured equilibria, ωB97M-V's net reactions are 28 kJ/mol (109%) too favourable for the four in which HF replaces a borate's OH, and 6 (47%) off on average for the rest.", {"for": ["HF"], "about": "Against the NBS tables (Wagman et al., J. Phys. Chem. Ref. Data 11, Suppl. 2, 1982), ωB97M-V in SMD hydrates a lone HF 14 kJ/mol (43%) too weakly, and a water 4 kJ/mol (16%) too strongly, which by itself makes the side with HF too high."}], "members": [{"member": "water", "ωB97M-V": -96.4, "PBE0-D3(BJ)": -89.7, "r²SCAN-D4": -103.0, "LC-ωPBE-D3(BJ)": -92.0, "CCSD(T)": -95.5, "ωB97M-V in C-PCM": -104.1}, {"member": "HF", "ωB97M-V": -117.3, "PBE0-D3(BJ)": -109.4, "r²SCAN-D4": -126.5, "LC-ωPBE-D3(BJ)": -111.1, "CCSD(T)": -118.5, "ωB97M-V in C-PCM": -122.2}, {"member": "H₂O₂, as an oxidant", "ωB97M-V": -453.9, "PBE0-D3(BJ)": -448.0, "r²SCAN-D4": -452.2, "LC-ωPBE-D3(BJ)": -454.0, "CCSD(T)": -465.8, "ωB97M-V in C-PCM": -451.7}, {"member": "peracetic acid, as an oxidant", "ωB97M-V": -457.2, "PBE0-D3(BJ)": -449.0, "r²SCAN-D4": -446.1, "LC-ωPBE-D3(BJ)": -458.4, "CCSD(T)": -466.4, "ωB97M-V in C-PCM": -453.1}], "agreement": {"margin": 4.0, "all methods": {"on_each_member's_sign": {"agree": 4, "disagree": 0}, "on_each_pair's_order": {"agree": 5, "disagree": 1}}, "PBE0-D3(BJ) against ωB97M-V": {"on_each_member's_sign": {"agree": 4, "disagree": 0}, "on_each_pair's_order": {"agree": 5, "disagree": 0, "too_close_to_tell": 1}, "mean_difference": 7.17, "mean_absolute_difference_as_percent_of_the_mean_size": 2.6, "mean_absolute_difference_in_changes_between_members_as_percent_of_their_mean_size": 0.6}, "r²SCAN-D4 against ωB97M-V": {"on_each_member's_sign": {"agree": 4, "disagree": 0}, "on_each_pair's_order": {"agree": 5, "disagree": 0, "too_close_to_tell": 1}, "mean_difference": -0.75, "mean_absolute_difference_as_percent_of_the_mean_size": 2.5, "mean_absolute_difference_in_changes_between_members_as_percent_of_their_mean_size": 4.9}, "LC-ωPBE-D3(BJ) against ωB97M-V": {"on_each_member's_sign": {"agree": 4, "disagree": 0}, "on_each_pair's_order": {"agree": 5, "disagree": 0, "too_close_to_tell": 1}, "mean_difference": 2.32, "mean_absolute_difference_as_percent_of_the_mean_size": 1.1, "mean_absolute_difference_in_changes_between_members_as_percent_of_their_mean_size": 1.9}, "CCSD(T) against ωB97M-V": {"on_each_member's_sign": {"agree": 4, "disagree": 0}, "on_each_pair's_order": {"agree": 5, "disagree": 0, "too_close_to_tell": 1}, "mean_difference": -5.35, "mean_absolute_difference_as_percent_of_the_mean_size": 2.1, "mean_absolute_difference_in_changes_between_members_as_percent_of_their_mean_size": 3.3}, "ωB97M-V in C-PCM against ωB97M-V": {"on_each_member's_sign": {"agree": 4, "disagree": 0}, "on_each_pair's_order": {"agree": 5, "disagree": 0, "too_close_to_tell": 1}, "mean_difference": -1.58, "mean_absolute_difference_as_percent_of_the_mean_size": 1.7, "mean_absolute_difference_in_changes_between_members_as_percent_of_their_mean_size": 3.0}}}]}